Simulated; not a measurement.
{"formula": "Ti3W", "space_group": "Fm-3m", "property": "phonon spectrum", "method": {"name": "harmonic phonons by finite displacements in r²SCAN", "program": "The DFT code for the forces and phonopy 4.13 for the interpolation, with our own scripts for the force constants and sums", "known_error": "In our tests on crystals that r²SCAN makes magnetic metals, the highest optical frequency at Γ, without any longitudinal shift, was typically 4% from the measured one and at worst 19% (12 crystals), but it gave a stable ferromagnet (hcp Co) a large imaginary mode in two programs."}, "notes": ["Those differ slightly, which adds to the error of any difference between the runs, and can by itself fail a check.", "The force constants are from frozen waves at 6 distinct wavevectors, on a superlattice that is at least 12 Å across.", "The electrons are smeared by 0.15 eV, which weakens any anomaly that comes from the Fermi surface.", "The sums over the modes are given whether or not the crystal survives to each temperature, and leave out anharmonicity, thermal expansion, the electrons' part and the spins' part.", "The k-points can move a metal's low modes far: in our tests a denser mesh raised one by half in one metal, and made a large imaginary one real in another.", "The spectrum is that of this magnetic state, and weak moments that the real metal lacks could hide an instability.", "An instability that the Fermi surface causes between the calculated wavevectors could be missed, as could a weak one to a uniform strain.", "The Debye temperature is that of a Debye spectrum with the same mean frequency, and can lie far from the usual one, which rests on the sound waves.", "The dispersion's lines are in the reciprocal axes of the conventional cell, and run from Γ up to the wave that doubles the primitive cell. A point with * is interpolated, which is least sure for the lowest branches, and can make a real mode imaginary.", "The values leave out spin–orbit coupling.", "The remaining notes are on the crystal's structure and ground state.", "r²SCAN can give a metal moments that are too large, or that the real one lacks, and can choose the wrong order."], "values": {"has_imaginary_modes": false, "highest_frequency_cm-1": 249, "optical_frequencies_at_gamma_cm-1": [105, 105, 105, 213, 213, 213, 249, 249, 249], "frequencies_at_zone_boundary_cm-1": {"L": [51, 51, 56, 56, 100, 101, 194, 194, 202, 225, 235, 235], "X": [69, 69, 125, 135, 135, 154, 154, 204, 222, 222, 222, 239]}, "dispersion_cm-1": {"(ζ, 0, 0)": {"ζ = 0": [0, 0, 0, 105, 105, 105, 213, 213, 213, 249, 249, 249], "ζ = 1/4*": [13, 13, 51, 103, 103, 120, 207, 210, 210, 243, 248, 248], "ζ = 1/2": [42, 42, 86, 96, 96, 160, 203, 203, 204, 233, 240, 240], "ζ = 3/4*": [71, 71, 98, 98, 114, 186, 186, 192, 214, 226, 226, 235], "ζ = 1": [69, 69, 125, 135, 135, 154, 154, 204, 222, 222, 222, 239]}, "(ζ, ζ, 0)": {"ζ = 0": [0, 0, 0, 105, 105, 105, 213, 213, 213, 249, 249, 249], "ζ = 1/4*": [20, 29, 64, 101, 103, 120, 196, 206, 211, 232, 248, 249], "ζ = 1/2": [53, 79, 81, 108, 109, 123, 167, 182, 184, 229, 242, 245], "ζ = 3/4*": [73, 83, 108, 115, 131, 152, 157, 188, 204, 219, 227, 246], "ζ = 1": [69, 69, 125, 135, 135, 154, 154, 204, 222, 222, 222, 239]}, "(ζ, ζ, ζ)": {"ζ = 0": [0, 0, 0, 105, 105, 105, 213, 213, 213, 249, 249, 249], "ζ = 1/8*": [11, 11, 45, 104, 104, 113, 208, 208, 212, 242, 249, 249], "ζ = 1/4*": [19, 19, 75, 93, 93, 128, 199, 199, 202, 232, 246, 246], "ζ = 3/8*": [34, 34, 73, 73, 85, 128, 193, 195, 195, 229, 239, 239], "ζ = 1/2": [51, 51, 56, 56, 100, 101, 194, 194, 202, 225, 235, 235]}}, "density_of_states": {"bin_width_cm-1": 20, "percent_of_modes": [1, 2, 4, 10, 13, 10, 6, 3, 6, 12, 10, 13, 9]}, "mean_frequency_cm-1": 153, "mean_frequency_by_element_cm-1": {"Ti": 174, "W": 88}, "debye_temperature_of_the_mean_frequency_K": 293, "widest_gap_cm-1": 0, "zero_point_energy_meV_per_atom": 28.4, "vibrational_free_energy_meV_per_atom": {"50 K": 28, "100 K": 23, "200 K": 1, "298 K": -31, "600 K": -174, "1000 K": -423}, "vibrational_entropy_J_per_K_mol_atoms": {"50 K": 4.7, "100 K": 13.3, "200 K": 27.1, "298 K": 36.3, "600 K": 53.3, "1000 K": 65.9}, "isochoric_heat_capacity_J_per_K_mol_atoms": {"50 K": 8.3, "100 K": 16.7, "200 K": 22.3, "298 K": 23.7, "600 K": 24.6, "1000 K": 24.8}, "isochoric_specific_heat_at_298_K_J_per_g_K": 0.289, "mean_on_site_force_constant_N_per_m": {"Ti": 96, "W": 99}, "rms_displacement_along_one_axis_at_298_K_Å": {"Ti": 0.126, "W": 0.115}, "rms_displacement_along_one_axis_at_0_K_Å": {"Ti": 0.051, "W": 0.036}}, "structure": {"cell": {"a": 6.418}, "sites": [["Ti", "4a", 0, 0, 0], ["Ti", "8c", 0.25, 0.25, 0.25], ["W", "4b", 0.5, 0.5, 0.5]], "relaxed_in": "r²SCAN", "starting_structure": "an ordered model of a disordered alloy, made by putting other elements into a structure from the Materials Project or the Crystallography Open Database and relaxing it with the learned potential PET-OMat"}, "ground_state": {"method": "r²SCAN", "program": "dft", "energy_above_hull_meV_per_atom": 81, "magnetic_order": "ferromagnetic"}, "notes_on_the_results": {"notes": ["The zone's boundary is listed only where a wave doubles the cell. The softest mode there has 100% of its kinetic energy on Ti, and moves the atoms mostly across the wavevector. Ti moves furthest.", "The spectrum has no gap wider than 6 cm⁻¹.", "The forces are those of its calculated ferromagnetic order at 0 K.", "The remaining notes are on the crystal's structure and ground state.", "Another structure of this formula, one from Alexandria in space group P2_1/m, lies 12 meV per atom below the crystal."]}, "run_times": {"this_property": ["r²SCAN single point (4 atoms, 3,456 k-points, spin-polarised): 15 s on 4 vCPUs (AMD EPYC).", "r²SCAN single point, 6 runs (spin-polarised): from 67 s (4 atoms, 3,456 k-points) to 2.9 min (8 atoms, 1,728 k-points) on 16 vCPUs, summing to 13 min.", "r²SCAN single point, 5 runs (16 atoms, 864 k-points, spin-polarised): 7.7 to 11 min each on 16 vCPUs (AMD EPYC), summing to 44 min.", "phonopy, phonon spectrum and thermal properties from given force constants (4 atoms): 1 s on 4 vCPUs (Intel Xeon).", "phonopy, phonon density of states from given force constants (4 atoms): 2 s on 4 vCPUs (Intel Xeon).", "phonopy, phonon dispersion from given force constants (4 atoms): 1 s on 4 vCPUs (Intel Xeon).", "Together these used 15 vCPU-hours."]}}